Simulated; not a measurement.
{"formula": "C12H8CuN4O2", "space_group": "P2_1", "property": "band gap", "method": {"name": "HSE06, without phonons or spin–orbit coupling", "program": "dft", "known_error": "In our tests on nine magnetic oxides of copper, HSE06's gap was always wider than the measured one, by 1.4 eV on average."}, "notes": ["The least direct gap is taken within one spin.", "Excitations within a partly filled d shell can absorb light far below this gap.", "Coordinates of k are in the reciprocal axes of the conventional cell.", "The remaining notes are on the crystal's structure and ground state.", "r²SCAN makes azides too stable beside N₂. So an azide can seem stable though the real one would release energy by giving off N₂.", "r²SCAN binds monovalent Cu in oxides too weakly against divalent Cu and the metal, by about 0.1 eV for each Cu atom in our test against measurement. So it makes Cu₂O unstable against CuO and Cu, though the real one is stable.", "r²SCAN+rVV10 can choose the wrong magnetic order, or give one to a crystal that really has none."], "caution": "The crystal's structure or ground state is in some doubt; see the notes after the results.", "structure": {"cell": {"a": 8.358, "b": 6.27, "c": 11.516, "beta": 109.5}, "sites": [["Cu", "2a", 0.0126, -0.004, 0.0105], ["C", "2a", 0.1295, 0.2279, 0.8386], ["C", "2a", 0.1264, 0.0689, 0.6387], ["C", "2a", 0.1582, 0.081, 0.5281], ["C", "2a", 0.1721, 0.2364, 0.7229], ["C", "2a", 0.1688, 0.1762, 0.2772], ["C", "2a", 0.2399, 0.2595, 0.5007], ["C", "2a", 0.2533, 0.4153, 0.6964], ["C", "2a", 0.2765, 0.2719, 0.3843], ["C", "2a", 0.2878, 0.4253, 0.587], ["C", "2a", 0.3381, 0.2721, 0.1645], ["C", "2a", 0.4189, 0.3783, 0.3754], ["C", "2a", 0.4499, 0.3784, 0.2645], ["O", "2a", 0.1029, 0.047, 0.8763], ["O", "2a", 0.1222, 0.4053, 0.8886], ["N", "2a", 0.1531, 0.7319, 0.0542], ["N", "2a", 0.1982, 0.1757, 0.1703], ["N", "2a", 0.2894, 0.7326, 0.0388], ["N", "2a", 0.4207, 0.7326, 0.0283], ["H", "2a", 0.0664, 0.9292, 0.6611], ["H", "2a", 0.0519, 0.0996, 0.2759], ["H", "2a", 0.1224, 0.9485, 0.464], ["H", "2a", 0.2891, 0.5447, 0.7625], ["H", "2a", 0.3495, 0.5657, 0.5671], ["H", "2a", 0.3604, 0.2656, 0.0771], ["H", "2a", 0.4403, 0.9579, 0.7452], ["H", "2a", 0.5069, 0.4557, 0.4556]], "relaxed_in": "r²SCAN+rVV10", "starting_structure": "a measured one from the Crystallography Open Database"}, "values": {"band_gap_eV": 3.12, "gap_type": "between opposite spins", "valence_top_at": "zone-boundary point k = (0.5, 0, −0.5)", "conduction_bottom_at": "Γ", "least_direct_gap_eV": 3.34, "least_direct_gap_at": "Γ", "sizes_of_the_largest_moments_within_atomic_spheres_μB": {"Cu": 0.71}}, "ground_state": {"method": "r²SCAN+rVV10", "program": "dft", "energy_above_hull_meV_per_atom": 289, "band_gap_eV": 1.29, "magnetic_order": "ferromagnetic", "kind_of_order_is_decided_in_this_method": false}, "notes_on_the_results": {"notes": ["The valence top is in the majority spin, and the conduction bottom in the other.", "The remaining notes are on the crystal's structure and ground state.", "Its volume ends 5% smaller than in the measured structure from which it began. The calculation leaves out thermal and zero-point expansion.", "The magnetic order is undecided, since the lowest states are too close to rank with confidence.", "The gap depends on the order: in r²SCAN+rVV10 and on the same k-points, another state, with opposed spins and no net moment, has a gap that is 0.09 eV wider."]}, "run_times": {"this_property": ["HSE06 single point with band energies (54 atoms, 12 k-points, bands at 6 k-points, spin-polarised): 85 s on 16 vCPUs (AMD EPYC)."]}}